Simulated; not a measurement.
{"formula": "CoNiPd", "space_group": "I4mm", "property": "orbital make-up of the electronic states", "method": {"name": "r²SCAN, with Löwdin's projections of the states", "program": "our DFT code", "known_error": "In our tests on 61 crystals, our DFT code and VASP agreed within 0.05 eV on a centre and 1 point on a share nine times in ten, but another choice of orbitals often changes a share by 10 to 60% of itself, and typically moves a centre by 0.1 eV, or by 0.3 for an early metal's d and 0.7 for a metal's p."}, "notes": ["Our DFT code projects the states on free atoms' orbitals, made orthogonal by Löwdin's method, and our own script averages over energy, so counts and shares are approximate.", "A shell's centre is the mean energy of the middle 80% of its filled states, over all its element's atoms, and its marks are the means around their 10% and 90% points. Its count includes its share of the bonds, so a formally empty shell has one too.", "Energies are from the Fermi level, and states are counted down to −12 eV. A shell may have gaps between its marks, so its centre is a mean and needn't be a level. Weight in a distant band can pull a mark far out, and the centre too.", "Densities of states are of both spins, and are converged to about 5%, except beside narrow peaks and in dips. Those at the Fermi level are averaged over about 0.1 eV, so beside a steep edge they take in its tail.", "The rest of the states lies in shells that aren't named, such as most elements' outer s, or in no orbital, as between the atoms. Most metals' empty p shells aren't projected on, so their neighbours' counts and shares take in part of that weight.", "The remaining notes are on the crystal's structure and ground state.", "r²SCAN puts the magnetic metals Cr, Fe and Co too low in energy beside many of their compounds, so one that has been made can seem unstable, most of all where that element is among its competing phases.", "r²SCAN can give a metal moments that are too large, or that the real one lacks, and can choose the wrong order."], "values": {"filled_shells": {"Co 3d": {"electrons_per_atom": 7.7, "centre_eV": -2.84, "lower_mark_eV": -4.9, "upper_mark_eV": -0.7}, "Ni 3d": {"electrons_per_atom": 8.8, "centre_eV": -2.13, "lower_mark_eV": -4.2, "upper_mark_eV": -0.7}, "Pd 4d": {"electrons_per_atom": 9.3, "centre_eV": -3.41, "lower_mark_eV": -5.5, "upper_mark_eV": -1.1}}, "states_at_the_fermi_level_per_eV_per_atom": 0.74, "mean_states_per_eV_per_atom_in_ranges_from_the_fermi_level": {"−1.5 to 0 eV": 1.52, "−0.3 to 0 eV": 0.86, "0 to 0.3 eV": 0.86, "0 to 1.5 eV": 0.83}, "shares_at_the_fermi_level_percent": {"Co 3d": 40, "Ni 3d": 29, "Pd 4d": 17, "the rest": 13}, "states_at_the_fermi_level_per_eV_per_atom_of_its_element": {"Co 3d": 0.9, "Ni 3d": 0.65, "Pd 4d": 0.39}}, "structure": {"cell": {"a": 2.607, "c": 10.763}, "sites": [["Co", "2a", 0, 0, 0], ["Ni", "2a", 0, 0, 0.3507], ["Pd", "2a", 0, 0, 0.6746]], "relaxed_in": "r²SCAN", "starting_structure": "a calculated one from the Alexandria database"}, "ground_state": {"method": "r²SCAN", "program": "our DFT code", "energy_above_hull_meV_per_atom": 65, "magnetic_order": "ferromagnetic"}, "notes_on_the_results": {"notes": ["Within 1.5 eV of the Fermi level the density of states, per eV and atom and averaged over about 0.1 eV, is highest (2.59) at −1.35 eV. Within 1.5 eV of the Fermi level it is lowest (0.30) at +1.40 eV."]}, "run_times": {"this_property": ["Our DFT code, r²SCAN single point with density of states (3 atoms, 14×14×14 k-mesh, 26×26×26 k-mesh for the density of states, spin-polarised): 37 s on 16 vCPUs (AMD EPYC)."]}}